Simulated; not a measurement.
{"material": "amorphous Nb₀.₇Ta₀.₃O₂.₁₄N₀.₂₄ on 4H-SiC", "family": "amorphous insulators on GaN and silicon carbide", "design": {"channel": "4H-SiC", "host": "Nb", "guest": "Ta", "share": 0.3, "nitrogen": 0.1}, "what": "one periodic stack of amorphous Nb₀.₇Ta₀.₃O₂.₁₄N₀.₂₄ and 4H-SiC(0001), with two interfaces", "formula": "Nb19Ta8C120H24N7O69Si120", "method": "Quenched from the melt with the learned potential PET-MAD, and partly relaxed in r²SCAN with the channel's inner planes held. The barriers use this stack's line-up, HSE06 edges for the channel, and dielectric-dependent PBE0 edges for the vibrating glass. The channel is two mirrored halves, whose backs are capped with hydrogen and face each other across a gap.", "check_against_measurements": {"summary": "Barriers for holes were compared with 18 photoemission values from three groups, mostly of simple oxides on GaN. A change of insulator within one group's values was 0.63 eV off, against 1.03 eV for predicting no change, but among the metal oxides alone it was hardly better than predicting no change. Barriers for electrons failed the same check (1.6 eV off, no better than no change), and oxynitrides, the interface's own dipole and the other properties are unchecked.", "properties": {"barrier for holes": {"bar": "missed, with an error in a change of 0.63 eV, where 0.5 was allowed and predicting no change gives 1.03", "least_change_taken_as_resolved": "0.65 eV"}}, "failed": {"barrier for electrons": "an error in a change of 1.63 eV, against a bar of 0.50 and 1.60 for predicting no change"}}, "known_limit": "Against 12 measured cases on GaN and SiC, ten of this method's conduction edges were within about 0.8 eV, as often high as low. MgO's was about 3 eV too low, and that of an oxide of Al and Ti 1.5 eV too high. So a change in the barrier for electrons between insulators was no better than predicting none.", "caveats": ["By our own rule, a cell is partly crystallised if its cations' strongest Bragg peak is over half a perfect crystal's. Glassy ones have 0.15 to 0.4 of it, and some lie between.", "The hybrid's gaps of these glasses can miss those of real films by about 2 eV either way. Silica's is 9.9 eV against a measured 8.9 (Afanas'ev and Stesmans, 2000), and MgO's barriers on GaN are 2.3 eV for holes and 0.1 for electrons, against a measured 1.2 and 2.8 (Supardan and colleagues, 2019)."], "quench_ps": 13.8, "partly_crystallised": false, "strongest_bragg_peak_of_the_cations": 0.287, "barriers_ev": {"electrons": -0.286, "holes": 1.597}, "r2scan_gap_at_one_k_point_ev": 1.911, "largest_force_left_ev_angstrom": 0.129, "structure_from_learned_potential": {"lattice_angstrom": [[9.228, 5.328, 0.0], [-9.228, 5.328, 0.0], [0.0, 0.0, 45.65]], "sites_fractional": [["Si", 0.9928, 0.4966, 0.6015], ["Si", 0.1713, 0.8363, 0.601], ["Si", 0.0058, 0.0024, 0.6013], ["Si", 0.1678, 0.3359, 0.5993], ["Si", 0.3341, 0.6714, 0.5996], ["Si", 0.3336, 0.1711, 0.6002], ["Si", 0.5023, 0.5048, 0.5994], ["Si", 0.6677, 0.8401, 0.6025], ["Si", 0.5023, 0.0043, 0.5999], ["Si", 0.6653, 0.3368, 0.5979], ["Si", 0.8388, 0.6702, 0.6035], ["Si", 0.8329, 0.1667, 0.6001], ["C", 0.1634, 0.6656, 0.5874], ["C", 0.3349, 0.0036, 0.5868], ["C", 0.1665, 0.1683, 0.586], ["C", 0.3348, 0.5039, 0.5866], ["C", 0.502, 0.8365, 0.5862], ["C", 0.4982, 0.3367, 0.5858], ["C", 0.6713, 0.6728, 0.5886], ["C", 0.837, 0.0008, 0.5875], ["C", 0.6681, 0.1695, 0.5857], ["C", 0.8337, 0.5045, 0.5863], ["C", 0.0035, 0.8358, 0.5877], ["C", 0.9998, 0.3347, 0.5869], ["Si", 0.1655, 0.6663, 0.5456], ["Si", 0.3334, 0.0005, 0.5454], ["Si", 0.166, 0.1662, 0.5451], ["Si", 0.3336, 0.5007, 0.5451], ["Si", 0.5007, 0.8339, 0.5452], ["Si", 0.4993, 0.3338, 0.5448], ["Si", 0.6682, 0.6683, 0.5461], ["Si", 0.8341, 0.9997, 0.5457], ["Si", 0.6669, 0.1669, 0.5449], ["Si", 0.8339, 0.5017, 0.5453], ["Si", 0.0003, 0.8335, 0.5459], ["Si", 0.9996, 0.3335, 0.5454], ["C", 0.1667, 0.5, 0.5315], ["C", 0.3333, 0.8333, 0.5315], ["C", 0.1667, 1.0, 0.5315], ["C", 0.3333, 0.3333, 0.5315], ["C", 0.5, 0.6667, 0.5315], ["C", 0.5, 0.1667, 0.5315], ["C", 0.6667, 0.5, 0.5315], ["C", 0.8333, 0.8333, 0.5315], ["C", 0.6667, 1.0, 0.5315], ["C", 0.8333, 0.3333, 0.5315], ["C", 0.0, 0.6667, 0.5315], ["C", 0.0, 0.1667, 0.5315], ["Si", 0.1667, 0.5, 0.49], ["Si", 0.3333, 0.8333, 0.49], ["Si", 0.1667, 1.0, 0.49], ["Si", 0.3333, 0.3333, 0.49], ["Si", 0.5, 0.6667, 0.49], ["Si", 0.5, 0.1667, 0.49], ["Si", 0.6667, 0.5, 0.49], ["Si", 0.8333, 0.8333, 0.49], ["Si", 0.6667, 1.0, 0.49], ["Si", 0.8333, 0.3333, 0.49], ["Si", 0.0, 0.6667, 0.49], ["Si", 0.0, 0.1667, 0.49], ["C", 0.1667, 0.6667, 0.4762], ["C", 0.3333, 0.0, 0.4762], ["C", 0.1667, 0.1667, 0.4762], ["C", 0.3333, 0.5, 0.4762], ["C", 0.5, 0.8333, 0.4762], ["C", 0.5, 0.3333, 0.4762], ["C", 0.6667, 0.6667, 0.4762], ["C", 0.8333, 0.0, 0.4762], ["C", 0.6667, 0.1667, 0.4762], ["C", 0.8333, 0.5, 0.4762], ["C", 0.0, 0.8333, 0.4762], ["C", 0.0, 0.3333, 0.4762], ["Si", 0.1667, 0.6667, 0.4348], ["Si", 0.3333, 0.0, 0.4348], ["Si", 0.1667, 0.1667, 0.4348], ["Si", 0.3333, 0.5, 0.4348], ["Si", 0.5, 0.8333, 0.4348], ["Si", 0.5, 0.3333, 0.4348], ["Si", 0.6667, 0.6667, 0.4348], ["Si", 0.8333, 0.0, 0.4348], ["Si", 0.6667, 0.1667, 0.4348], ["Si", 0.8333, 0.5, 0.4348], ["Si", 0.0, 0.8333, 0.4348], ["Si", 0.0, 0.3333, 0.4348], ["C", 1.0, 0.5, 0.4212], ["C", 0.1667, 0.8333, 0.4212], ["C", 0.0, 0.0, 0.4212], ["C", 0.1667, 0.3333, 0.4212], ["C", 0.3333, 0.6667, 0.4212], ["C", 0.3333, 0.1667, 0.4212], ["C", 0.5, 0.5, 0.4212], ["C", 0.6667, 0.8333, 0.4212], ["C", 0.5, 1.0, 0.4212], ["C", 0.6667, 0.3333, 0.4212], ["C", 0.8333, 0.6667, 0.4212], ["C", 0.8333, 0.1667, 0.4212], ["Si", 1.0, 0.5, 0.3797], ["Si", 0.1667, 0.8333, 0.3797], ["Si", 0.0, 0.0, 0.3797], ["Si", 0.1667, 0.3333, 0.3797], ["Si", 0.3333, 0.6667, 0.3797], ["Si", 0.3333, 0.1667, 0.3797], ["Si", 0.5, 0.5, 0.3797], ["Si", 0.6667, 0.8333, 0.3797], ["Si", 0.5, 1.0, 0.3797], ["Si", 0.6667, 0.3333, 0.3797], ["Si", 0.8333, 0.6667, 0.3797], ["Si", 0.8333, 0.1667, 0.3797], ["C", 0.1667, 0.6667, 0.3659], ["C", 0.3333, 0.0, 0.3659], ["C", 0.1667, 0.1667, 0.3659], ["C", 0.3333, 0.5, 0.3659], ["C", 0.5, 0.8333, 0.3659], ["C", 0.5, 0.3333, 0.3659], ["C", 0.6667, 0.6667, 0.3659], ["C", 0.8333, 0.0, 0.3659], ["C", 0.6667, 0.1667, 0.3659], ["C", 0.8333, 0.5, 0.3659], ["C", 0.0, 0.8333, 0.3659], ["C", 0.0, 0.3333, 0.3659], ["H", 0.1667, 0.6667, 0.3424], ["H", 0.3333, 0.0, 0.3424], ["H", 0.1667, 0.1667, 0.3424], ["H", 0.3333, 0.5, 0.3424], ["H", 0.5, 0.8333, 0.3424], ["H", 0.5, 0.3333, 0.3424], ["H", 0.6667, 0.6667, 0.3424], ["H", 0.8333, 0.0, 0.3424], ["H", 0.6667, 0.1667, 0.3424], ["H", 0.8333, 0.5, 0.3424], ["H", 0.0, 0.8333, 0.3424], ["H", 0.0, 0.3333, 0.3424], ["Si", 0.9968, 0.5061, 0.9986], ["Si", 0.1692, 0.8362, 0.0009], ["Si", 0.0012, 0.0023, 0.0026], ["Si", 0.1661, 0.3366, 0.9994], ["Si", 0.3331, 0.672, 0.9994], ["Si", 0.3366, 0.1707, 0.0001], ["Si", 0.5069, 0.5082, 0.9962], ["Si", 0.6677, 0.8405, 0.9998], ["Si", 0.5007, 0.0012, 0.0009], ["Si", 0.6633, 0.3332, 0.9997], ["Si", 0.8358, 0.6723, 0.0015], ["Si", 0.8349, 0.1694, 0.0004], ["C", 0.1655, 0.6677, 0.0139], ["C", 0.3351, 0.0032, 0.0141], ["C", 0.169, 0.1711, 0.0137], ["C", 0.3359, 0.5036, 0.0111], ["C", 0.4999, 0.8351, 0.0142], ["C", 0.5006, 0.3396, 0.0132], ["C", 0.668, 0.6726, 0.0129], ["C", 0.8347, 0.0033, 0.0147], ["C", 0.6676, 0.1683, 0.0138], ["C", 0.8304, 0.5012, 0.0136], ["C", 0.0036, 0.8373, 0.0147], ["C", 0.0006, 0.3391, 0.0128], ["Si", 0.1663, 0.6664, 0.055], ["Si", 0.3337, 0.0005, 0.0553], ["Si", 0.1675, 0.1679, 0.0552], ["Si", 0.3342, 0.5005, 0.054], ["Si", 0.4998, 0.8334, 0.0552], ["Si", 0.5003, 0.3352, 0.0546], ["Si", 0.6661, 0.6672, 0.0546], ["Si", 0.8331, 0.0003, 0.0556], ["Si", 0.6668, 0.167, 0.0551], ["Si", 0.8326, 0.4997, 0.055], ["Si", 0.0008, 0.8339, 0.0557], ["Si", 0.0002, 0.3348, 0.0547], ["C", 0.1667, 0.5, 0.0688], ["C", 0.3333, 0.8333, 0.0688], ["C", 0.1667, 1.0, 0.0688], ["C", 0.3333, 0.3333, 0.0688], ["C", 0.5, 0.6667, 0.0688], ["C", 0.5, 0.1667, 0.0688], ["C", 0.6667, 0.5, 0.0688], ["C", 0.8333, 0.8333, 0.0688], ["C", 0.6667, 1.0, 0.0688], ["C", 0.8333, 0.3333, 0.0688], ["C", 0.0, 0.6667, 0.0688], ["C", 0.0, 0.1667, 0.0688], ["Si", 0.1667, 0.5, 0.1103], ["Si", 0.3333, 0.8333, 0.1103], ["Si", 0.1667, 1.0, 0.1103], ["Si", 0.3333, 0.3333, 0.1103], ["Si", 0.5, 0.6667, 0.1103], ["Si", 0.5, 0.1667, 0.1103], ["Si", 0.6667, 0.5, 0.1103], ["Si", 0.8333, 0.8333, 0.1103], ["Si", 0.6667, 1.0, 0.1103], ["Si", 0.8333, 0.3333, 0.1103], ["Si", 0.0, 0.6667, 0.1103], ["Si", 0.0, 0.1667, 0.1103], ["C", 0.1667, 0.6667, 0.1241], ["C", 0.3333, 0.0, 0.1241], ["C", 0.1667, 0.1667, 0.1241], ["C", 0.3333, 0.5, 0.1241], ["C", 0.5, 0.8333, 0.1241], ["C", 0.5, 0.3333, 0.1241], ["C", 0.6667, 0.6667, 0.1241], ["C", 0.8333, 0.0, 0.1241], ["C", 0.6667, 0.1667, 0.1241], ["C", 0.8333, 0.5, 0.1241], ["C", 0.0, 0.8333, 0.1241], ["C", 0.0, 0.3333, 0.1241], ["Si", 0.1667, 0.6667, 0.1655], ["Si", 0.3333, 0.0, 0.1655], ["Si", 0.1667, 0.1667, 0.1655], ["Si", 0.3333, 0.5, 0.1655], ["Si", 0.5, 0.8333, 0.1655], ["Si", 0.5, 0.3333, 0.1655], ["Si", 0.6667, 0.6667, 0.1655], ["Si", 0.8333, 0.0, 0.1655], ["Si", 0.6667, 0.1667, 0.1655], ["Si", 0.8333, 0.5, 0.1655], ["Si", 0.0, 0.8333, 0.1655], ["Si", 0.0, 0.3333, 0.1655], ["C", 1.0, 0.5, 0.1791], ["C", 0.1667, 0.8333, 0.1791], ["C", 0.0, 0.0, 0.1791], ["C", 0.1667, 0.3333, 0.1791], ["C", 0.3333, 0.6667, 0.1791], ["C", 0.3333, 0.1667, 0.1791], ["C", 0.5, 0.5, 0.1791], ["C", 0.6667, 0.8333, 0.1791], ["C", 0.5, 1.0, 0.1791], ["C", 0.6667, 0.3333, 0.1791], ["C", 0.8333, 0.6667, 0.1791], ["C", 0.8333, 0.1667, 0.1791], ["Si", 1.0, 0.5, 0.2206], ["Si", 0.1667, 0.8333, 0.2206], ["Si", 0.0, 0.0, 0.2206], ["Si", 0.1667, 0.3333, 0.2206], ["Si", 0.3333, 0.6667, 0.2206], ["Si", 0.3333, 0.1667, 0.2206], ["Si", 0.5, 0.5, 0.2206], ["Si", 0.6667, 0.8333, 0.2206], ["Si", 0.5, 1.0, 0.2206], ["Si", 0.6667, 0.3333, 0.2206], ["Si", 0.8333, 0.6667, 0.2206], ["Si", 0.8333, 0.1667, 0.2206], ["C", 0.1667, 0.6667, 0.2344], ["C", 0.3333, 0.0, 0.2344], ["C", 0.1667, 0.1667, 0.2344], ["C", 0.3333, 0.5, 0.2344], ["C", 0.5, 0.8333, 0.2344], ["C", 0.5, 0.3333, 0.2344], ["C", 0.6667, 0.6667, 0.2344], ["C", 0.8333, 0.0, 0.2344], ["C", 0.6667, 0.1667, 0.2344], ["C", 0.8333, 0.5, 0.2344], ["C", 0.0, 0.8333, 0.2344], ["C", 0.0, 0.3333, 0.2344], ["H", 0.1667, 0.6667, 0.2579], ["H", 0.3333, 0.0, 0.2579], ["H", 0.1667, 0.1667, 0.2579], ["H", 0.3333, 0.5, 0.2579], ["H", 0.5, 0.8333, 0.2579], ["H", 0.5, 0.3333, 0.2579], ["H", 0.6667, 0.6667, 0.2579], ["H", 0.8333, 0.0, 0.2579], ["H", 0.6667, 0.1667, 0.2579], ["H", 0.8333, 0.5, 0.2579], ["H", 0.0, 0.8333, 0.2579], ["H", 0.0, 0.3333, 0.2579], ["O", 0.251, 0.6237, 0.6893], ["O", 0.0031, 0.0098, 0.966], ["Nb", 0.5769, 0.5398, 0.9195], ["O", 0.1481, 0.2265, 0.7354], ["Nb", 0.3346, 0.9221, 0.8473], ["O", 0.9336, 0.7911, 0.8587], ["N", 0.9033, 0.843, 0.698], ["O", 0.1013, 0.3179, 0.7854], ["O", 0.5054, 0.5162, 0.6357], ["O", 0.6418, 0.312, 0.9643], ["O", 0.0053, 0.838, 0.9167], ["O", 0.5954, 0.1105, 0.7872], ["O", 0.7589, 0.4208, 0.775], ["O", 0.0311, 0.0067, 0.6388], ["O", 0.9242, 0.489, 0.6971], ["Ta", 0.6662, 0.0185, 0.6632], ["Nb", 0.0985, 0.5932, 0.7192], ["O", 0.1445, 0.3171, 0.9631], ["O", 0.2538, 0.0563, 0.7549], ["Ta", 0.6536, 0.2402, 0.7573], ["O", 0.9686, 0.8123, 0.7831], ["Ta", 0.3056, 0.8156, 0.9359], ["Nb", 0.7973, 0.4025, 0.6649], ["O", 0.4996, 0.9983, 0.9645], ["N", 0.3326, 0.7556, 0.8633], ["O", 0.691, 0.7434, 0.8924], ["O", 0.3508, 0.0008, 0.9196], ["O", 0.9601, 0.4713, 0.637], ["O", 0.7481, 0.6436, 0.7355], ["Nb", 0.951, 0.6505, 0.9355], ["O", 0.8564, 0.69, 0.9662], ["O", 0.786, 0.2203, 0.7358], ["Nb", 0.5301, 0.5135, 0.6757], ["Nb", 0.8293, 0.6231, 0.7675], ["Nb", 0.3136, 0.2088, 0.7258], ["O", 0.5807, 0.6886, 0.6947], ["O", 0.6963, 0.6292, 0.7953], ["O", 0.0128, 0.6448, 0.7488], ["O", 0.9818, 0.5226, 0.9631], ["O", 0.7861, 0.9211, 0.8147], ["O", 0.2254, 0.0882, 0.6924], ["O", 0.6656, 0.8649, 0.6382], ["O", 0.2334, 0.0057, 0.8664], ["O", 0.8434, 0.1828, 0.8141], ["O", 0.4977, 0.3345, 0.9117], ["Nb", 0.3013, 0.7844, 0.6667], ["O", 0.6538, 0.9355, 0.8618], ["N", 0.8977, 0.0434, 0.7555], ["O", 0.2573, 0.615, 0.7464], ["Nb", 0.2408, 0.4363, 0.7556], ["O", 0.423, 0.5591, 0.8996], ["Nb", 0.0202, 0.1502, 0.9404], ["Ta", 0.6534, 0.0255, 0.8234], ["O", 0.3223, 0.1817, 0.6355], ["O", 0.567, 0.6831, 0.8414], ["O", 0.8398, 0.1595, 0.9644], ["O", 0.4763, 0.9076, 0.6849], ["N", 0.2528, 0.8859, 0.8103], ["O", 0.1837, 0.8402, 0.6372], ["O", 0.1097, 0.0838, 0.8094], ["O", 0.3339, 0.6853, 0.6351], ["O", 0.9346, 0.0189, 0.8675], ["Ta", 0.0603, 0.961, 0.8847], ["O", 0.5064, 0.002, 0.6354], ["N", 0.5343, 0.5309, 0.9582], ["O", 0.3297, 0.6919, 0.964], ["O", 0.5086, 0.2332, 0.7327], ["O", 0.6612, 0.3448, 0.633], ["O", 0.129, 0.1372, 0.9105], ["Ta", 0.7358, 0.8266, 0.7189], ["O", 0.7136, 0.2153, 0.678], ["O", 0.4951, 0.845, 0.9159], ["N", 0.8597, 0.6814, 0.6416], ["Nb", 0.5635, 0.7043, 0.7941], ["O", 0.1738, 0.8312, 0.9649], ["O", 0.3473, 0.1694, 0.9645], ["Nb", 0.7803, 0.83, 0.8546], ["O", 0.1706, 0.3278, 0.635], ["O", 0.6696, 0.8664, 0.9644], ["Nb", 0.9991, 0.8249, 0.6665], ["Nb", 0.4927, 0.1888, 0.9356], ["O", 0.1401, 0.6857, 0.9164], ["O", 0.3847, 0.5469, 0.7883], ["O", 0.5283, 0.0764, 0.8439], ["Nb", 0.934, 0.1723, 0.7224], ["O", 0.6406, 0.1493, 0.92], ["O", 0.3965, 0.4104, 0.7413], ["O", 0.8157, 0.1499, 0.6354], ["O", 0.1297, 0.7681, 0.6901], ["Nb", 0.96, 0.1211, 0.7934], ["Ta", 0.155, 0.9586, 0.7889], ["Nb", 0.4839, 0.7306, 0.8766], ["O", 0.8464, 0.0593, 0.9166], ["Nb", 0.6701, 0.0021, 0.9349], ["O", 0.0574, 0.391, 0.7289], ["Ta", 0.1798, 0.1946, 0.6618], ["O", 0.0321, 0.1912, 0.6849], ["N", 0.7623, 0.003, 0.7002], ["O", 0.515, 0.8511, 0.8061], ["O", 0.6598, 0.4577, 0.6842], ["O", 0.7797, 0.5531, 0.9158], ["O", 0.6292, 0.7878, 0.7566], ["O", 0.3478, 0.3554, 0.6856]]}, "structure_after_r2scan": {"lattice_angstrom": [[9.228, 5.328, 0.0], [-9.228, 5.328, 0.0], [0.0, 0.0, 45.65]], "sites_fractional": [["Si", 0.9934, 0.4935, 0.6007], ["Si", 0.1695, 0.8308, 0.6012], ["Si", 0.0048, 0.998, 0.6011], ["Si", 0.1663, 0.331, 0.5994], ["Si", 0.3323, 0.6653, 0.5989], ["Si", 0.3329, 0.1666, 0.5996], ["Si", 0.5019, 0.4999, 0.6], ["Si", 0.6664, 0.836, 0.6016], ["Si", 0.5002, 0.9995, 0.5995], ["Si", 0.6644, 0.3324, 0.5978], ["Si", 0.8375, 0.6678, 0.6028], ["Si", 0.8302, 0.1662, 0.6012], ["C", 0.163, 0.6622, 0.587], ["C", 0.3331, 0.9991, 0.5869], ["C", 0.1658, 0.1649, 0.5858], ["C", 0.334, 0.4988, 0.5868], ["C", 0.5, 0.8322, 0.5861], ["C", 0.4983, 0.3331, 0.5858], ["C", 0.6692, 0.669, 0.5884], ["C", 0.8363, 0.0006, 0.5884], ["C", 0.6663, 0.1657, 0.5856], ["C", 0.8325, 0.5009, 0.5863], ["C", 0.003, 0.8326, 0.5874], ["C", 0.9988, 0.3307, 0.587], ["Si", 0.1653, 0.6658, 0.5454], ["Si", 0.3329, 0.9996, 0.5453], ["Si", 0.1659, 0.1657, 0.545], ["Si", 0.3336, 0.4997, 0.5451], ["Si", 0.5003, 0.8331, 0.5451], ["Si", 0.4994, 0.3332, 0.5448], ["Si", 0.6675, 0.6673, 0.546], ["Si", 0.8342, 0.0003, 0.5459], ["Si", 0.6667, 0.1662, 0.5448], ["Si", 0.8335, 0.501, 0.5453], ["Si", 0.0005, 0.8331, 0.5457], ["Si", 0.9993, 0.3325, 0.5454], ["C", 0.1667, 0.5, 0.5315], ["C", 0.3333, 0.8333, 0.5315], ["C", 0.1667, 1.0, 0.5315], ["C", 0.3333, 0.3333, 0.5315], ["C", 0.5, 0.6667, 0.5315], ["C", 0.5, 0.1667, 0.5315], ["C", 0.6667, 0.5, 0.5315], ["C", 0.8333, 0.8333, 0.5315], ["C", 0.6667, 1.0, 0.5315], ["C", 0.8333, 0.3333, 0.5315], ["C", 0.0, 0.6667, 0.5315], ["C", 0.0, 0.1667, 0.5315], ["Si", 0.1667, 0.5, 0.49], ["Si", 0.3333, 0.8333, 0.49], ["Si", 0.1667, 1.0, 0.49], ["Si", 0.3333, 0.3333, 0.49], ["Si", 0.5, 0.6667, 0.49], ["Si", 0.5, 0.1667, 0.49], ["Si", 0.6667, 0.5, 0.49], ["Si", 0.8333, 0.8333, 0.49], ["Si", 0.6667, 1.0, 0.49], ["Si", 0.8333, 0.3333, 0.49], ["Si", 0.0, 0.6667, 0.49], ["Si", 0.0, 0.1667, 0.49], ["C", 0.1667, 0.6667, 0.4762], ["C", 0.3333, 0.0, 0.4762], ["C", 0.1667, 0.1667, 0.4762], ["C", 0.3333, 0.5, 0.4762], ["C", 0.5, 0.8333, 0.4762], ["C", 0.5, 0.3333, 0.4762], ["C", 0.6667, 0.6667, 0.4762], ["C", 0.8333, 0.0, 0.4762], ["C", 0.6667, 0.1667, 0.4762], ["C", 0.8333, 0.5, 0.4762], ["C", 0.0, 0.8333, 0.4762], ["C", 0.0, 0.3333, 0.4762], ["Si", 0.1667, 0.6667, 0.4348], ["Si", 0.3333, 0.0, 0.4348], ["Si", 0.1667, 0.1667, 0.4348], ["Si", 0.3333, 0.5, 0.4348], ["Si", 0.5, 0.8333, 0.4348], ["Si", 0.5, 0.3333, 0.4348], ["Si", 0.6667, 0.6667, 0.4348], ["Si", 0.8333, 0.0, 0.4348], ["Si", 0.6667, 0.1667, 0.4348], ["Si", 0.8333, 0.5, 0.4348], ["Si", 0.0, 0.8333, 0.4348], ["Si", 0.0, 0.3333, 0.4348], ["C", 1.0, 0.5, 0.4212], ["C", 0.1667, 0.8333, 0.4212], ["C", 0.0, 0.0, 0.4212], ["C", 0.1667, 0.3333, 0.4212], ["C", 0.3333, 0.6667, 0.4212], ["C", 0.3333, 0.1667, 0.4212], ["C", 0.5, 0.5, 0.4212], ["C", 0.6667, 0.8333, 0.4212], ["C", 0.5, 1.0, 0.4212], ["C", 0.6667, 0.3333, 0.4212], ["C", 0.8333, 0.6667, 0.4212], ["C", 0.8333, 0.1667, 0.4212], ["Si", 1.0, 0.5, 0.3797], ["Si", 0.1667, 0.8333, 0.3797], ["Si", 0.0, 0.0, 0.3797], ["Si", 0.1667, 0.3333, 0.3797], ["Si", 0.3333, 0.6667, 0.3797], ["Si", 0.3333, 0.1667, 0.3797], ["Si", 0.5, 0.5, 0.3797], ["Si", 0.6667, 0.8333, 0.3797], ["Si", 0.5, 1.0, 0.3797], ["Si", 0.6667, 0.3333, 0.3797], ["Si", 0.8333, 0.6667, 0.3797], ["Si", 0.8333, 0.1667, 0.3797], ["C", 0.1667, 0.6667, 0.3659], ["C", 0.3333, 0.0, 0.3659], ["C", 0.1667, 0.1667, 0.3659], ["C", 0.3333, 0.5, 0.3659], ["C", 0.5, 0.8333, 0.3659], ["C", 0.5, 0.3333, 0.3659], ["C", 0.6667, 0.6667, 0.3659], ["C", 0.8333, 0.0, 0.3659], ["C", 0.6667, 0.1667, 0.3659], ["C", 0.8333, 0.5, 0.3659], ["C", 0.0, 0.8333, 0.3659], ["C", 0.0, 0.3333, 0.3659], ["H", 0.1667, 0.6667, 0.3424], ["H", 0.3333, 0.0, 0.3424], ["H", 0.1667, 0.1667, 0.3424], ["H", 0.3333, 0.5, 0.3424], ["H", 0.5, 0.8333, 0.3424], ["H", 0.5, 0.3333, 0.3424], ["H", 0.6667, 0.6667, 0.3424], ["H", 0.8333, 0.0, 0.3424], ["H", 0.6667, 0.1667, 0.3424], ["H", 0.8333, 0.5, 0.3424], ["H", 0.0, 0.8333, 0.3424], ["H", 0.0, 0.3333, 0.3424], ["Si", 0.9954, 0.5026, 0.9989], ["Si", 0.1678, 0.833, 0.0009], ["Si", 1.0, 0.9993, 0.0024], ["Si", 0.1644, 0.3327, 0.9992], ["Si", 0.3315, 0.6683, 0.9997], ["Si", 0.3351, 0.1668, 0.0001], ["Si", 0.5049, 0.5036, 0.9967], ["Si", 0.6659, 0.8365, 0.0002], ["Si", 0.4993, 0.9977, 0.001], ["Si", 0.6622, 0.3294, 0.9997], ["Si", 0.8342, 0.6693, 0.0016], ["Si", 0.8337, 0.166, 0.0001], ["C", 0.1642, 0.6649, 0.014], ["C", 0.3338, 1.0, 0.0141], ["C", 0.1679, 0.1681, 0.0135], ["C", 0.3341, 0.5002, 0.0111], ["C", 0.4984, 0.832, 0.0144], ["C", 0.4994, 0.3357, 0.0132], ["C", 0.6667, 0.6694, 0.013], ["C", 0.8338, 0.0006, 0.0145], ["C", 0.6669, 0.1652, 0.0136], ["C", 0.8289, 0.4984, 0.0136], ["C", 0.0024, 0.8346, 0.0146], ["C", 0.9993, 0.3359, 0.0126], ["Si", 0.166, 0.666, 0.0551], ["Si", 0.3335, 0.9998, 0.0553], ["Si", 0.1673, 0.1673, 0.0551], ["Si", 0.3337, 0.4998, 0.0541], ["Si", 0.4995, 0.8329, 0.0553], ["Si", 0.5, 0.3344, 0.0546], ["Si", 0.666, 0.6667, 0.0548], ["Si", 0.833, 0.9999, 0.0555], ["Si", 0.6668, 0.1663, 0.0551], ["Si", 0.8322, 0.4992, 0.055], ["Si", 0.0007, 0.8336, 0.0557], ["Si", 0.9998, 0.3342, 0.0546], ["C", 0.1667, 0.5, 0.0688], ["C", 0.3333, 0.8333, 0.0688], ["C", 0.1667, 1.0, 0.0688], ["C", 0.3333, 0.3333, 0.0688], ["C", 0.5, 0.6667, 0.0688], ["C", 0.5, 0.1667, 0.0688], ["C", 0.6667, 0.5, 0.0688], ["C", 0.8333, 0.8333, 0.0688], ["C", 0.6667, 1.0, 0.0688], ["C", 0.8333, 0.3333, 0.0688], ["C", 0.0, 0.6667, 0.0688], ["C", 0.0, 0.1667, 0.0688], ["Si", 0.1667, 0.5, 0.1103], ["Si", 0.3333, 0.8333, 0.1103], ["Si", 0.1667, 1.0, 0.1103], ["Si", 0.3333, 0.3333, 0.1103], ["Si", 0.5, 0.6667, 0.1103], ["Si", 0.5, 0.1667, 0.1103], ["Si", 0.6667, 0.5, 0.1103], ["Si", 0.8333, 0.8333, 0.1103], ["Si", 0.6667, 1.0, 0.1103], ["Si", 0.8333, 0.3333, 0.1103], ["Si", 0.0, 0.6667, 0.1103], ["Si", 0.0, 0.1667, 0.1103], ["C", 0.1667, 0.6667, 0.1241], ["C", 0.3333, 0.0, 0.1241], ["C", 0.1667, 0.1667, 0.1241], ["C", 0.3333, 0.5, 0.1241], ["C", 0.5, 0.8333, 0.1241], ["C", 0.5, 0.3333, 0.1241], ["C", 0.6667, 0.6667, 0.1241], ["C", 0.8333, 0.0, 0.1241], ["C", 0.6667, 0.1667, 0.1241], ["C", 0.8333, 0.5, 0.1241], ["C", 0.0, 0.8333, 0.1241], ["C", 0.0, 0.3333, 0.1241], ["Si", 0.1667, 0.6667, 0.1655], ["Si", 0.3333, 0.0, 0.1655], ["Si", 0.1667, 0.1667, 0.1655], ["Si", 0.3333, 0.5, 0.1655], ["Si", 0.5, 0.8333, 0.1655], ["Si", 0.5, 0.3333, 0.1655], ["Si", 0.6667, 0.6667, 0.1655], ["Si", 0.8333, 0.0, 0.1655], ["Si", 0.6667, 0.1667, 0.1655], ["Si", 0.8333, 0.5, 0.1655], ["Si", 0.0, 0.8333, 0.1655], ["Si", 0.0, 0.3333, 0.1655], ["C", 1.0, 0.5, 0.1791], ["C", 0.1667, 0.8333, 0.1791], ["C", 0.0, 0.0, 0.1791], ["C", 0.1667, 0.3333, 0.1791], ["C", 0.3333, 0.6667, 0.1791], ["C", 0.3333, 0.1667, 0.1791], ["C", 0.5, 0.5, 0.1791], ["C", 0.6667, 0.8333, 0.1791], ["C", 0.5, 1.0, 0.1791], ["C", 0.6667, 0.3333, 0.1791], ["C", 0.8333, 0.6667, 0.1791], ["C", 0.8333, 0.1667, 0.1791], ["Si", 1.0, 0.5, 0.2206], ["Si", 0.1667, 0.8333, 0.2206], ["Si", 0.0, 0.0, 0.2206], ["Si", 0.1667, 0.3333, 0.2206], ["Si", 0.3333, 0.6667, 0.2206], ["Si", 0.3333, 0.1667, 0.2206], ["Si", 0.5, 0.5, 0.2206], ["Si", 0.6667, 0.8333, 0.2206], ["Si", 0.5, 1.0, 0.2206], ["Si", 0.6667, 0.3333, 0.2206], ["Si", 0.8333, 0.6667, 0.2206], ["Si", 0.8333, 0.1667, 0.2206], ["C", 0.1667, 0.6667, 0.2344], ["C", 0.3333, 0.0, 0.2344], ["C", 0.1667, 0.1667, 0.2344], ["C", 0.3333, 0.5, 0.2344], ["C", 0.5, 0.8333, 0.2344], ["C", 0.5, 0.3333, 0.2344], ["C", 0.6667, 0.6667, 0.2344], ["C", 0.8333, 0.0, 0.2344], ["C", 0.6667, 0.1667, 0.2344], ["C", 0.8333, 0.5, 0.2344], ["C", 0.0, 0.8333, 0.2344], ["C", 0.0, 0.3333, 0.2344], ["H", 0.1667, 0.6667, 0.2579], ["H", 0.3333, 0.0, 0.2579], ["H", 0.1667, 0.1667, 0.2579], ["H", 0.3333, 0.5, 0.2579], ["H", 0.5, 0.8333, 0.2579], ["H", 0.5, 0.3333, 0.2579], ["H", 0.6667, 0.6667, 0.2579], ["H", 0.8333, 0.0, 0.2579], ["H", 0.6667, 0.1667, 0.2579], ["H", 0.8333, 0.5, 0.2579], ["H", 0.0, 0.8333, 0.2579], ["H", 0.0, 0.3333, 0.2579], ["O", 0.2336, 0.578, 0.6887], ["O", 0.0006, 0.0044, 0.9657], ["Nb", 0.5702, 0.5244, 0.9202], ["O", 0.1165, 0.1553, 0.7337], ["Nb", 0.3178, 0.8973, 0.8492], ["O", 0.9193, 0.7628, 0.8606], ["N", 0.8911, 0.8115, 0.6989], ["O", 0.0713, 0.2456, 0.7845], ["O", 0.5065, 0.4989, 0.6363], ["O", 0.6409, 0.3048, 0.9644], ["O", 0.9965, 0.8289, 0.9173], ["O", 0.5491, 0.0381, 0.7837], ["O", 0.7044, 0.3471, 0.7718], ["O", 0.0312, 0.9987, 0.638], ["O", 0.9238, 0.4181, 0.694], ["Ta", 0.6371, 0.986, 0.6641], ["Nb", 0.0819, 0.5328, 0.7197], ["O", 0.1422, 0.3094, 0.9629], ["O", 0.2132, 0.973, 0.7515], ["Ta", 0.6187, 0.1671, 0.7538], ["O", 0.9495, 0.7182, 0.7888], ["Ta", 0.3007, 0.8065, 0.9361], ["Nb", 0.7975, 0.3443, 0.662], ["O", 0.4969, 0.9917, 0.9645], ["N", 0.3198, 0.7307, 0.8644], ["O", 0.6787, 0.7212, 0.8935], ["O", 0.349, 0.9918, 0.9194], ["O", 0.9651, 0.4676, 0.6362], ["O", 0.7398, 0.6062, 0.7369], ["Nb", 0.9463, 0.6415, 0.9361], ["O", 0.8526, 0.6843, 0.9662], ["O", 0.7724, 0.1626, 0.7375], ["Nb", 0.5379, 0.4713, 0.6754], ["Nb", 0.7984, 0.5536, 0.7682], ["Nb", 0.2821, 0.1332, 0.7246], ["O", 0.5749, 0.6361, 0.6953], ["O", 0.6668, 0.5673, 0.7953], ["O", 0.9773, 0.571, 0.7471], ["O", 0.9792, 0.5161, 0.9633], ["O", 0.7647, 0.8658, 0.813], ["O", 0.1931, 0.0367, 0.6885], ["O", 0.6654, 0.8593, 0.6373], ["O", 0.216, 0.9852, 0.8665], ["O", 0.8053, 0.1203, 0.8075], ["O", 0.4928, 0.3204, 0.9116], ["Nb", 0.2737, 0.7391, 0.6672], ["O", 0.6359, 0.898, 0.8595], ["N", 0.8651, 0.9657, 0.7527], ["O", 0.2347, 0.5483, 0.7463], ["Nb", 0.2107, 0.3616, 0.7561], ["O", 0.4116, 0.5389, 0.9012], ["Nb", 0.0118, 0.1437, 0.9407], ["Ta", 0.6201, 0.9723, 0.8204], ["O", 0.3221, 0.1731, 0.6351], ["O", 0.5514, 0.6398, 0.8428], ["O", 0.8386, 0.1532, 0.9639], ["O", 0.4522, 0.8691, 0.6843], ["N", 0.2437, 0.8521, 0.812], ["O", 0.1783, 0.8232, 0.6377], ["O", 0.0731, 0.0097, 0.8062], ["O", 0.3273, 0.668, 0.6346], ["O", 0.9122, 0.9885, 0.8656], ["Ta", 0.046, 0.9484, 0.8852], ["O", 0.5043, 0.9953, 0.635], ["N", 0.5292, 0.5189, 0.9587], ["O", 0.3266, 0.6848, 0.9642], ["O", 0.4739, 0.1503, 0.7277], ["O", 0.6604, 0.3324, 0.6333], ["O", 0.1135, 0.126, 0.9094], ["Ta", 0.7286, 0.7876, 0.7208], ["O", 0.68, 0.1667, 0.6817], ["O", 0.4886, 0.8327, 0.9157], ["N", 0.8612, 0.6849, 0.6405], ["Nb", 0.532, 0.6385, 0.7939], ["O", 0.1715, 0.826, 0.9648], ["O", 0.3456, 0.162, 0.9644], ["Nb", 0.7639, 0.7921, 0.8546], ["O", 0.167, 0.3167, 0.6353], ["O", 0.6651, 0.8576, 0.9647], ["Nb", 0.9979, 0.8095, 0.6668], ["Nb", 0.4914, 0.1794, 0.9362], ["O", 0.1353, 0.6774, 0.9165], ["O", 0.3532, 0.4776, 0.7884], ["O", 0.5123, 0.0409, 0.842], ["Nb", 0.9135, 0.1161, 0.7196], ["O", 0.6383, 0.1394, 0.92], ["O", 0.3632, 0.3214, 0.7449], ["O", 0.8076, 0.1667, 0.6374], ["O", 0.1051, 0.7194, 0.6898], ["Nb", 0.9214, 0.045, 0.7906], ["Ta", 0.1245, 0.8866, 0.7877], ["Nb", 0.4702, 0.7032, 0.8767], ["O", 0.8354, 0.0383, 0.9166], ["Nb", 0.6622, 0.9881, 0.935], ["O", 0.0404, 0.3317, 0.7292], ["Ta", 0.1794, 0.1821, 0.6608], ["O", 0.0188, 0.1638, 0.6832], ["N", 0.74, 0.9546, 0.6994], ["O", 0.4901, 0.7908, 0.8054], ["O", 0.6781, 0.428, 0.6836], ["O", 0.7759, 0.538, 0.9167], ["O", 0.5909, 0.7156, 0.7568], ["O", 0.3485, 0.3137, 0.6868]]}, "definitions": "The barrier for holes is the channel's valence edge less the insulator's, and that for electrons is the insulator's conduction edge less the channel's. By our own rule, the glass's valence edge passes over one filled level for every 20 anions, which in oxides usually puts it 0.2 to 0.7 eV under the highest, and with nitrogen can put it further. Its conduction edge passes over up to as many empty levels that are spread over fewer than ten atoms.", "run_times": ["r²SCAN and HSE06 on the channel's crystal (8 atoms): 8 s on 16 vCPUs (Intel Xeon).", "melt, quench and vibrations of the glass with PET-MAD, 6 runs (101 atoms): 1,889 to 2,760 s each on 4 vCPUs (AMD EPYC).", "r²SCAN relaxation of the glass in the DFT code, 6 runs (101 atoms): 226 to 754 s each on 16 vCPUs (Intel Xeon).", "levels of the glass in the DFT code, once with HSE06 and twice with dielectric-dependent PBE0, 6 runs (101 atoms): 436 to 620 s each on 16 vCPUs (Intel Xeon).", "melt and quench of the insulator on the channel with PET-MAD, 10 runs (271 atoms): 538 to 1,910 s each on 16 vCPUs (AMD EPYC, Intel Xeon).", "r²SCAN relaxation of the stack in the DFT code, 10 runs (367 atoms): 286 to 766 s each on 16 vCPUs (Intel Xeon)."]}